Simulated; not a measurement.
{"material": "amorphous Sb₃₁As₁₂Se₅₂Te₅", "nominal_atomic_percent": {"As": 12.0, "Sb": 31.0, "Se": 52.0, "Te": 5.0}, "how_its_cells_were_made": "A learned potential (a NEP) cooled 6 melts of about 100 atoms (starting temperature 1200 K) at 0.7 to 2.1 K/ps, under 0.3 GPa, and another, PET-MAD, annealed them. VASP, in r²SCAN+rVV10 without spin, then relaxed each glass's atoms and volume at 0 K. The melts were cooled under a load, which was chosen to bring six trial glasses near their measured densities. So fast a quench leaves more disorder than a real glass has, and the composition may really crystallise or unmix.", "cell": "Number 2 of 6. One cell's values scatter about the glass's.", "atoms_in_the_cell": {"As": 12, "Sb": 32, "Se": 53, "Te": 5}, "structure": {"method": "A learned potential's quench, last relaxed in r²SCAN+rVV10 by our DFT code.", "cubic_cell_side_angstrom": 14.618, "positions_angstrom": {"As": [[14.49, 9.86, 0.1], [5.22, 4.12, 8.33], [3.21, 11.81, 8.3], [8.42, 9.22, 3.76], [0.85, 0.27, 12.96], [10.01, 12.73, 8.37], [11.76, 12.58, 6.6], [14.03, 9.05, 11.32], [11.81, 14.01, 12.95], [0.69, 10.8, 12.54], [4.47, 11.49, 10.46], [11.14, 11.59, 10.32]], "Sb": [[11.63, 6.89, 4.81], [13.96, 2.88, 10.97], [6.0, 6.55, 2.78], [3.78, 12.34, 14.05], [11.9, 4.92, 8.12], [9.01, 7.02, 9.68], [10.46, 0.74, 8.08], [10.3, 12.26, 3.29], [12.03, 8.69, 8.25], [11.16, 3.95, 2.76], [5.48, 4.24, 12.19], [6.13, 1.03, 0.4], [8.2, 1.03, 11.26], [0.55, 0.57, 2.15], [1.73, 7.57, 11.24], [9.79, 4.43, 12.81], [2.01, 6.14, 1.79], [6.82, 12.05, 1.86], [4.77, 2.72, 3.89], [1.74, 4.91, 7.1], [4.77, 8.46, 0.91], [8.29, 2.06, 4.91], [3.16, 9.3, 4.71], [1.4, 12.75, 5.29], [2.32, 2.45, 13.75], [13.95, 9.86, 3.59], [7.8, 10.26, 11.35], [13.86, 2.19, 5.54], [12.0, 7.06, 0.8], [6.56, 13.45, 7.41], [7.08, 7.43, 13.67], [4.86, 8.43, 8.92]], "Se": [[9.48, 12.2, 11.98], [1.26, 2.97, 1.45], [8.18, 11.47, 4.65], [3.55, 3.06, 6.93], [9.64, 6.21, 7.25], [13.93, 12.49, 3.75], [13.32, 1.26, 13.49], [1.88, 0.58, 4.4], [3.97, 13.97, 7.65], [7.46, 1.11, 8.11], [6.34, 8.4, 4.62], [8.62, 9.5, 8.99], [2.29, 8.48, 8.85], [6.54, 12.56, 9.94], [14.43, 7.5, 14.15], [11.53, 3.49, 5.89], [6.37, 12.27, 13.85], [5.48, 6.41, 7.37], [11.73, 9.52, 4.95], [3.75, 5.71, 3.8], [2.75, 9.49, 12.7], [6.69, 4.12, 5.03], [9.14, 2.43, 2.44], [3.74, 4.18, 10.21], [12.61, 12.9, 0.4], [12.93, 1.44, 3.16], [6.36, 0.52, 4.13], [3.69, 6.32, 14.42], [11.92, 4.48, 0.18], [9.28, 8.33, 12.72], [11.56, 7.23, 10.38], [14.53, 3.43, 8.34], [7.84, 5.05, 14.41], [0.76, 9.47, 5.74], [10.78, 1.62, 10.45], [5.82, 6.96, 11.5], [13.99, 10.17, 9.17], [13.55, 6.8, 7.24], [3.31, 11.74, 3.79], [8.93, 13.48, 1.45], [3.7, 14.54, 0.82], [5.55, 1.41, 12.51], [4.77, 10.4, 7.04], [3.41, 13.3, 11.64], [5.29, 3.27, 1.35], [13.48, 6.64, 2.9], [0.99, 0.93, 10.65], [0.8, 4.29, 12.57], [0.66, 4.45, 4.83], [13.01, 12.86, 11.21], [8.01, 9.76, 1.43], [10.51, 14.11, 5.12], [2.31, 8.76, 2.13]], "Te": [[9.47, 1.82, 13.74], [9.61, 6.46, 2.79], [13.34, 14.34, 7.69], [11.92, 10.49, 14.54], [7.8, 3.75, 10.56]]}}, "density": {"method": "The volume that VASP's r²SCAN+rVV10 gave after the learned potential's quench.", "known_error": "It was about 4% under the measured density in 32 chalcogenide glasses and films.", "g_per_cm3": 5.11}, "thermal_conductivity": {"method": "Calculated by the harmonic theory of Allen and Feldman, in r²SCAN+rVV10 without spin, by our plane-wave PAW DFT code. That relaxed the cell's atoms again at its volume, to 0.003 eV/Å, and found its force constants by perturbation theory, at 300 eV and Γ. They were interpolated to 4×4×4 wavevectors, with the long-ranged forces of the Born charges. A mode's diffusivity sums its couplings to the others by the heat flux, and we gave that sum's delta function a Gaussian's standard deviation of 0.33 meV, which is four spacings of the lower half of the modes. The modes have Bose–Einstein statistics, and the structure is frozen at every temperature. Anharmonicity, the long free paths of sound waves, any electrons' heat and a film's interfaces are left out.", "known_error": "It usually reads low, and it failed its check on changes. For about 35 chalcogenide glasses and films at room temperature, it gave a median of about 0.75 of the measured value, and 0.6 to 1.15 for eight in ten. Most bulk selenides read about 0.7, as did Ge₂Sb₂Te₅, the best-measured film, while one laboratory's films and two Te-rich glasses mostly read high. It followed the changes among bulk Ge–Ga–Se glasses, but among like tellurides it did worse than assuming none. Other temperatures are unchecked, and many such glasses soften or crystallise below 600 K.", "cautions": ["Some of these results are doubtful; see the notes after them."], "at_300_k_w_per_m_k": 0.159, "along_x_y_and_z_at_300_k_w_per_m_k": [0.145, 0.158, 0.173], "by_temperature_w_per_m_k": {"100 K": 0.143, "150 K": 0.152, "200 K": 0.156, "250 K": 0.157, "300 K": 0.159, "400 K": 0.16, "500 K": 0.16, "600 K": 0.16}, "notes_on_the_results": {"cautions": ["In this cell, some interpolated modes away from Γ are imaginary, and are left out."]}}, "dielectric_response": {"method": "Perturbation theory in r²SCAN+rVV10 by our DFT code, on one shifted k-point, with the ions' part from the harmonic modes at Γ. One soft mode can dominate that part in a cell.", "known_error": "These weren't checked against measurements, and defect levels in a quenched cell's gap can inflate them. In 99 chalcogenide cells the electronic constant was a median 6% above that of a method in VASP, and the static one 9%. In this cell, the program warned that the k-points may be too few for this response.", "electronic_dielectric_constant": 10.7, "static_dielectric_constant": 24.2, "mean_born_charges_e": {"As": 1.16, "Sb": 3.08, "Se": -1.97, "Te": -1.55}}, "notes_on_the_results": {"remarks": ["1 of the 6 melts showed Bragg peaks at first, and ended amorphous only when cooled again, faster."]}, "run_times": ["r²SCAN+rVV10 relaxation, perturbation theory with a field and Allen–Feldman sums in our DFT code (102 atoms): 1,277 s on 16 vCPUs (AMD EPYC)."]}